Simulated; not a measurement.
{"subject": "A step of wet etching: the Mo–O bond of MoO₂(OH)–OMoO₂OH, attacked in water by HBr, with 3 further water molecules", "context": "The cluster is a free molecule that stands for one site of MoO₃, as on the metal in an oxidising bath, with no lattice to hold it. A metal starts with at most four neighbours here, fewer than it has in many solids, and so may react far more easily than its film. Its levels include its uptake of water, which is taken to be fast, so they aren't like for like with a nonmetal's. It can take up only the case's own few waters, which it shares with any second metal, so it may still have too few. The etchant is met in hydrobromic acid. Clusters and etchants are crossed systematically, so this needn't be a workable etch, and one step's rate isn't a film's etch rate.", "cluster_smiles": "[O]=[Mo](=[O])([OH])[O:2][Mo:1](=[O])(=[O])[OH]", "etchant_smiles": "[BrH:3]", "numbered_atoms": "1 is the centre, 2 leaves it, and 3 or an atom like it attacks. Protons on N, O, S and halogens are free to move, so the names are of the starting forms.", "total_charge": 0, "method": {"search": "A learned potential (OrbMol-v2), with a correction for the solvent that we fitted to DFT, searched at random for the complexes, intermediates and saddles, with protons passing directly or by way of the other molecules. It kept only paths on which the named etchant breaks the named bond, though a water may bind the centre too, and which leave the cluster's other bonds whole. So an attack by another of the molecules, on another bond or on a capping group may be faster. It also left out structures with a further bridge to a metal, which can be much lower. Most of that search ran on a quicker network that we taught to copy the potential, which then refined the lowest. A second search tried more of the waters on each metal, and other ways of sharing them and their protons, at the minima and saddles of the likelier paths, and a third did so again at those that then seemed to decide the barrier. DFT converged those that seemed clearly lower, and ωB97M-V chose among them. B3LYP-D4 binds each of a metal's ligands about 10 kJ/mol more weakly than ωB97M-V. That, and its liking for H₃O⁺, were then allowed for in choosing those forms, the paths and the side wells. All structures are closed shells, so no path by way of radicals, or of the solid's own electrons and holes, was searched.", "structures_and_vibrations": "B3LYP-D4 in PySCF, in a C-PCM continuum of water with SMD's radii (but at least 2 Å for metals), then converged the lowest candidates, followed each saddle downhill to both its ends by relaxations in short steps, and gave the vibrations, by differences of its forces. Its basis is def2-SVP on H to F, and def2-TZVP on heavier atoms without the main groups' f functions, with diffuse functions on N, chalcogens and halogens. Every structure, vibration and energy here is from DFT or beyond. ", "energies": "Final energies are single points by PySCF, in the def2-TZVPD basis with density fitting, in SMD's continuum of water at 25 °C, with SMD18's radii for Br and I and at least 2 Å for each metal. Elements past Kr have def2's scalar-relativistic core potentials, and there is no other relativity, no spin–orbit coupling and no counterpoise correction. The second continuum is C-PCM, with 1.2 times the van der Waals radii (1.32 Å for H, and at least 2.4 Å for metals) and no surface tensions. The values in a vacuum are on the same structures. There most ions with two or more negative charges don't bind their last electrons, which only the basis holds in. CCSD(T) is a composite estimate of its basis limit in a vacuum, with ωB97M-V's solvation energy added: Hartree–Fock in quadruple zeta, MP2's correlation extrapolated from triple and quadruple zeta (both by PySCF), and Psi4's DLPNO-CCSD(T) less its local MP2 in triple zeta, with its normal cut-offs, but for a tight one on pairs and looser ones on triples. The bases are jun-cc-pV(n+d)Z for H, B to F and Al to Cl, cc-pwCVnZ for the d block, and aug-cc-pwCVnZ less its highest diffuse shell for the heavier p block, with core potentials from Cu on. The d block's outer cores and the heavier p block's d shells are correlated, and other cores are frozen. On 14 small reactions of ours, the local approximation was 0.014 eV (0.6% of their mean size) from canonical CCSD(T) on average, and at most 0.04 eV (3%), and bound every complex a little too weakly.", "charges_and_bond_orders": "Charges, Wiberg's bond orders (both in intrinsic atomic orbitals) and frontier levels are ωB97M-V's in SMD. Atoms are numbered by their lines in that point's own structure, and angles are in degrees.", "free_energies": "A free energy adds to each method's energy the zero-point and thermal terms of a rigid rotor and harmonic oscillator, with Grimme's free-rotor entropy for soft modes, at 1 mol/L. Each state is the lowest arrangement that was found for it, with no symmetry number or entropy of conformers, so values are for one bond. Changes of conformer and of hydrogen bonds, the moves of protons away from an intermediate's centre or within the reactants' and products' complexes, and a metal's uptake of water are all taken to be fast.", "barriers_and_rates": "The barrier is the largest rise in free energy along the path, from the separate reactants, their complex, or any intermediate that is reached before that rise's top. B3LYP-D4, with estimated thermal terms, judges which minima off the path are so reached. But where such a minimum seemed deep enough to raise the barrier, and its way in lay within about 30 kJ/mol of that top, ωB97M-V at 25 °C settles it for all methods. Every method's barrier is along the path that is lowest by ωB97M-V, which needn't be its own lowest. Rates are Eyring's, with no tunnelling or recrossing. The continuum is that of pure water at 25 °C at every temperature, which is a rough stand-in for a hot or concentrated bath, and its own entropy is counted in the energy. Bringing molecules together costs a gas's entropy here, so a barrier from the separate reactants probably grows too fast with temperature, by roughly 15 kJ/mol in 100 K, and these rates give no reliable activation energy."}, "known_errors": "These calculations missed their check against measurements, in every method. On 31 measured rates of molecules in water, ωB97M-V's barriers are 13 kJ/mol (17%) off on average, which is over a hundredfold in rate. It orders 49 of 53 clearly different pairs of molecules' rates rightly, but its differences are about as far off as the measured ones are large. Against 19 etch rates of Si, Ge and their compounds, each taken as one site's barrier, it's 27 kJ/mol (30%) off, and orders only 16 of 21 clear pairs rightly, so it doesn't predict selectivities. Its 22 activation energies are 30 kJ/mol (51%) too low on average. No molecule tested an oxidation, fluoride's attack on Si, or any bond of Si or Ge but Si–O, and nothing tested HfO₂, ZrO₂, a low-k film or any III–V compound but AlN. For metals, ωB97M-V's barriers are 15 kJ/mol (29%) too low on average for eight exchanges on dissolved Al and Ga. Against nine etch rates of metals' oxides they are 44 (54%) too low, and order only 8 of 14 clear pairs rightly. In our own tests, three new searches in place of the one, with an earlier and less thorough way of following them up, moved 102 barriers by 4 kJ/mol (6%) on average, 13 of them by over 10, and by at most 26. Converging and vibrating the structures again in a triple-zeta basis on every atom moved 21 smaller cases' barriers by 1.2 kJ/mol (1.4%) on average, and by at most 4. The forces leave out the grid's response. Adding it, on a finer grid, moved 34 structures' free energies by 0.3 kJ/mol on average (0.4% of a typical barrier), and by at most 3.", "separate_reactants": {"about": "The zero of every level is the cluster alone at 1 mol/L, and the etchant together with its waters at 1 mol/L, each in the continuum. That leaves out the coming together of Br⁻ and H₃O⁺ from a dilute bath, whose free energy is +25 kJ/mol by ωB97M-V at 1 mol/L, from three waters round each. Its metal has taken up no more water there, so the other levels include any that it then binds.", "cluster": {"centre": "Mo6", "centre's_charge": 1.97, "centre's_neighbours": [{"atoms": "Mo6–O5", "group": "O(Mo), which leaves", "length_ang": 1.88, "bond_order": 0.76, "charge": -0.8, "hydrogen_bonds_accepted": 0}, {"atoms": "Mo6–O7", "group": "O", "length_ang": 1.697, "bond_order": 1.72, "charge": -0.62, "hydrogen_bonds_accepted": 0, "angle_from_the_leaving_atom": 110}, {"atoms": "Mo6–O8", "group": "O", "length_ang": 1.695, "bond_order": 1.73, "charge": -0.61, "hydrogen_bonds_accepted": 0, "angle_from_the_leaving_atom": 108}, {"atoms": "Mo6–O9", "group": "OH", "length_ang": 1.867, "bond_order": 0.87, "charge": -0.77, "hydrogen_bonds_accepted": 0, "angle_from_the_leaving_atom": 111}], "highest_filled_eV": -11.493, "lowest_empty_eV": -0.696, "imaginary_modes_counted_as_real_per_cm": ["28i"]}, "etchant_with_its_waters": {"molecules": "Br⁻ + H₃O⁺ + 2 H₂O", "highest_filled_eV": -9.061}}, "mechanism": "binding first: the metal takes a new group, beside its waters or in place of one, and the bond breaks afterwards", "lowest_path_found": [{"point": "the reactants' complex", "molecules": "Mo₂H₇O₉⁺ + Br⁻ + H₂O", "free_energy_at_25_C_kJ_per_mol": {"ωB97M-V": -9.4, "PBE0-D3(BJ)": 3.7, "r²SCAN-D4": -6.1, "LC-ωPBE-D3(BJ)": -8.3, "ωB97M-V in C-PCM": -24.8}, "energy_without_thermal_terms_by_ωB97M-V_kJ_per_mol": -77.4, "centre": "Mo6", "centre's_charge": 1.93, "centre's_neighbours": [{"atoms": "Mo6–O5", "group": "O(Mo), which leaves", "length_ang": 1.876, "bond_order": 0.79, "charge": -0.78, "hydrogen_bonds_accepted": 0}, {"atoms": "Mo6–O7", "group": "O", "length_ang": 1.699, "bond_order": 1.73, "charge": -0.61, "hydrogen_bonds_accepted": 0, "angle_from_the_leaving_atom": 107}, {"atoms": "Mo6–O8", "group": "O", "length_ang": 1.704, "bond_order": 1.67, "charge": -0.65, "hydrogen_bonds_accepted": 0, "angle_from_the_leaving_atom": 112}, {"atoms": "Mo6–O9", "group": "OH", "length_ang": 1.864, "bond_order": 0.87, "charge": -0.78, "hydrogen_bonds_accepted": 0, "angle_from_the_leaving_atom": 113}]}, {"point": "saddle 1", "what": "Between the two ends of its descents, Mo6–Br10 forms.", "unstable_mode_per_cm": "122i", "that_mode_mostly_changes": ["Mo6–Br10"], "free_energy_at_25_C_kJ_per_mol": {"ωB97M-V": 26.6, "PBE0-D3(BJ)": 17.3, "r²SCAN-D4": 18.3, "LC-ωPBE-D3(BJ)": 24.2, "ωB97M-V in C-PCM": 23.4}, "energy_without_thermal_terms_by_ωB97M-V_kJ_per_mol": -44.0, "centre": "Mo6", "centre's_charge": 1.89, "centre's_neighbours": [{"atoms": "Mo6–O5", "group": "O(Mo), which leaves", "length_ang": 1.894, "bond_order": 0.73, "charge": -0.79, "hydrogen_bonds_accepted": 0}, {"atoms": "Mo6–O7", "group": "O", "length_ang": 1.694, "bond_order": 1.75, "charge": -0.59, "hydrogen_bonds_accepted": 0, "angle_from_the_leaving_atom": 111}, {"atoms": "Mo6–O8", "group": "O", "length_ang": 1.693, "bond_order": 1.77, "charge": -0.57, "hydrogen_bonds_accepted": 0, "angle_from_the_leaving_atom": 104}, {"atoms": "Mo6–O9", "group": "OH", "length_ang": 1.91, "bond_order": 0.76, "charge": -0.77, "hydrogen_bonds_accepted": 1, "angle_from_the_leaving_atom": 119}, {"atoms": "Mo6–Br10", "group": "Br", "length_ang": 3.245, "bond_order": 0.15, "charge": -0.75, "hydrogen_bonds_accepted": 1, "angle_from_the_leaving_atom": 80}]}, {"point": "intermediate 1", "what": "an intermediate with the bond whole, and a new group other than water on the metal", "molecules": "Mo₂H₅O₈Br + 2 H₂O", "free_energy_at_25_C_kJ_per_mol": {"ωB97M-V": -6.7, "PBE0-D3(BJ)": 1.4, "r²SCAN-D4": -2.5, "LC-ωPBE-D3(BJ)": -4.5, "ωB97M-V in C-PCM": -29.2}, "energy_without_thermal_terms_by_ωB97M-V_kJ_per_mol": -75.2, "centre": "Mo6", "centre's_charge": 1.75, "centre's_neighbours": [{"atoms": "Mo6–O5", "group": "O(Mo), which leaves", "length_ang": 1.923, "bond_order": 0.64, "charge": -0.78, "hydrogen_bonds_accepted": 0}, {"atoms": "Mo6–O7", "group": "O", "length_ang": 1.695, "bond_order": 1.81, "charge": -0.54, "hydrogen_bonds_accepted": 0, "angle_from_the_leaving_atom": 100}, {"atoms": "Mo6–O8", "group": "O", "length_ang": 1.695, "bond_order": 1.81, "charge": -0.54, "hydrogen_bonds_accepted": 0, "angle_from_the_leaving_atom": 101}, {"atoms": "Mo6–O9", "group": "OH₂", "length_ang": 2.321, "bond_order": 0.2, "charge": -0.76, "hydrogen_bonds_accepted": 0, "angle_from_the_leaving_atom": 81}, {"atoms": "Mo6–Br10", "group": "Br", "length_ang": 2.59, "bond_order": 0.59, "charge": -0.5, "hydrogen_bonds_accepted": 0, "angle_from_the_leaving_atom": 155}, {"atoms": "Mo6–O12", "group": "OH₂", "length_ang": 2.294, "bond_order": 0.22, "charge": -0.75, "hydrogen_bonds_accepted": 0, "angle_from_the_leaving_atom": 80}], "imaginary_modes_counted_as_real_per_cm": ["8i"]}, {"point": "saddle 2", "what": "Between the two ends of its descents, Mo6–O5 breaks.", "unstable_mode_per_cm": "13, which isn't imaginary", "that_mode_mostly_changes": ["O5–Mo6"], "free_energy_at_25_C_kJ_per_mol": {"ωB97M-V": 35.3, "PBE0-D3(BJ)": 55.9, "r²SCAN-D4": 42.2, "LC-ωPBE-D3(BJ)": 38.5, "ωB97M-V in C-PCM": 3.8}, "energy_without_thermal_terms_by_ωB97M-V_kJ_per_mol": -38.9, "centre": "Mo6", "centre's_charge": 1.77, "centre's_neighbours": [{"atoms": "Mo6–O5", "group": "O(Mo), which leaves", "length_ang": 3.146, "bond_order": 0.04, "charge": -0.59, "hydrogen_bonds_accepted": 0}, {"atoms": "Mo6–O7", "group": "O", "length_ang": 1.693, "bond_order": 1.8, "charge": -0.55, "hydrogen_bonds_accepted": 0, "angle_from_the_leaving_atom": 72}, {"atoms": "Mo6–O8", "group": "OH", "length_ang": 1.927, "bond_order": 0.71, "charge": -0.77, "hydrogen_bonds_accepted": 1, "angle_from_the_leaving_atom": 83}, {"atoms": "Mo6–O9", "group": "O", "length_ang": 1.689, "bond_order": 1.81, "charge": -0.54, "hydrogen_bonds_accepted": 0, "angle_from_the_leaving_atom": 174}, {"atoms": "Mo6–Br10", "group": "Br", "length_ang": 2.575, "bond_order": 0.6, "charge": -0.49, "hydrogen_bonds_accepted": 0, "angle_from_the_leaving_atom": 77}, {"atoms": "Mo6–O13", "group": "OH₂", "length_ang": 2.188, "bond_order": 0.31, "charge": -0.74, "hydrogen_bonds_accepted": 0, "angle_from_the_leaving_atom": 71}]}, {"point": "the products' complex", "molecules": "MoH₇O₆⁺ + MoO₃Br⁻ + H₂O", "free_energy_at_25_C_kJ_per_mol": {"ωB97M-V": 18.8, "PBE0-D3(BJ)": 29.2, "r²SCAN-D4": 18.7, "LC-ωPBE-D3(BJ)": 26.1, "ωB97M-V in C-PCM": 6.1}, "energy_without_thermal_terms_by_ωB97M-V_kJ_per_mol": -60.7, "centre": "Mo6", "centre's_charge": 1.73, "centre's_neighbours": [{"atoms": "Mo6–O5", "group": "O(Mo), which leaves", "length_ang": 5.86, "bond_order": 0, "charge": -0.56, "hydrogen_bonds_accepted": 0}, {"atoms": "Mo6–O7", "group": "O", "length_ang": 1.742, "bond_order": 1.43, "charge": -0.72, "hydrogen_bonds_accepted": 2}, {"atoms": "Mo6–O8", "group": "O", "length_ang": 1.724, "bond_order": 1.55, "charge": -0.69, "hydrogen_bonds_accepted": 1}, {"atoms": "Mo6–O9", "group": "O", "length_ang": 1.725, "bond_order": 1.54, "charge": -0.69, "hydrogen_bonds_accepted": 1}, {"atoms": "Mo6–Br10", "group": "Br", "length_ang": 2.468, "bond_order": 0.74, "charge": -0.41, "hydrogen_bonds_accepted": 0}]}], "barrier": {"at_25_C_kJ_per_mol": {"ωB97M-V": 44.6, "PBE0-D3(BJ)": 55.9, "r²SCAN-D4": 48.3, "LC-ωPBE-D3(BJ)": 46.9, "ωB97M-V in C-PCM": 48.2}, "range_over_the_methods_kJ_per_mol": 11.3, "that_range_as_percent_of_ωB97M-V's_barrier": 25, "by_ωB97M-V_it_runs": "from the reactants' complex to saddle 2", "its_parts_by_ωB97M-V_kJ_per_mol": {"energy_in_a_vacuum": 20.8, "the_continuum": 17.7, "zero_point_energy": 0.6, "thermal_enthalpy": -2.5, "minus_T_times_entropy": 8.1}, "the_same_rise_by_the_structures'_B3LYP-D4_kJ_per_mol": 57.1}, "rates": [{"celsius": 25, "barrier_by_ωB97M-V_kJ_per_mol": 44.6, "log10_of_the_rate_per_second_with_1_mol_per_L_of_etchant_with_its_parts_together": {"ωB97M-V": 5.0, "PBE0-D3(BJ)": 3.0, "r²SCAN-D4": 4.3, "LC-ωPBE-D3(BJ)": 4.6, "ωB97M-V in C-PCM": 4.4}}, {"celsius": 80, "barrier_by_ωB97M-V_kJ_per_mol": 46.5, "log10_of_the_rate_per_second_with_1_mol_per_L_of_etchant_with_its_parts_together": {"ωB97M-V": 6.0, "PBE0-D3(BJ)": 2.9, "r²SCAN-D4": 5.0, "LC-ωPBE-D3(BJ)": 5.5, "ωB97M-V in C-PCM": 5.5}}], "net_reaction": {"about": "That bond's reaction with the neutral reagent, between separate molecules in the continuum with no explicit water, each at 1 mol/L but for water, which is pure. Against eight measured equilibria, ωB97M-V's net reactions are 28 kJ/mol (109%) too favourable for the four in which HF replaces a borate's OH, and 6 (47%) off on average for the rest.", "smiles": "Br + [O]=[Mo](=[O])([OH])[O][Mo](=[O])(=[O])[OH] >> [O]=[Mo](=[O])([OH])[Br] + [O]=[Mo](=[O])([OH])[OH]", "free_energy_at_25_C_kJ_per_mol": {"ωB97M-V": -14.4, "PBE0-D3(BJ)": -17.0, "r²SCAN-D4": -15.0, "LC-ωPBE-D3(BJ)": -6.2, "CCSD(T)": -13.6, "ωB97M-V in C-PCM": -19.6}, "energy_without_thermal_terms_by_ωB97M-V_kJ_per_mol": -13.6}, "other_saddles_or_held_points": {"about": "These are the structures' own B3LYP-D4 energies, with no thermal terms, above the reactants' complex. None is on the paths above.", "list": [{"between": ["the products' complex", "an intermediate with the bond whole, and a new group other than water on the metal"], "is_a_saddle": true, "energy_kJ_per_mol": 41.0, "changing_bonds_ang": ["O–Mo 3.19"]}, {"between": ["the reactants' complex", "an intermediate with the bond whole, and a new group other than water on the metal"], "is_a_saddle": true, "energy_kJ_per_mol": 65.4, "changing_bonds_ang": ["Mo–Br 3.65"]}]}, "starts_in_the_search": 9915, "doubts": ["Some of these results are doubtful; see the notes after them."], "series": ["MO₂(OH)–OMO₂OH, in which what changes is the element M", "MoO₂(OH)–OMoO₂OH with each etchant"], "structures_ang": {"the separate cluster": ["O 0.013 0.832 -2.370", "Mo 0.244 -0.690 -1.662", "O 1.974 -1.318 -1.981", "O -0.847 -1.778 -2.377", "O -0.124 -0.597 0.179", "Mo -0.273 0.577 1.640", "O 0.750 1.913 1.423", "O 0.221 -0.248 3.037", "O -2.016 1.222 1.820", "H 2.702 -0.685 -2.125", "H -2.645 0.774 2.417"], "the reactants' complex": ["O -2.094 0.905 1.932", "Mo -1.705 0.285 0.406", "O -3.135 0.399 -0.489", "O -0.619 -0.244 -1.531", "O -1.603 -1.588 0.735", "Mo -0.271 -2.762 1.339", "O -0.978 -4.304 1.431", "O 0.262 -2.366 2.908", "O 1.130 -2.940 0.121", "Br 2.734 -0.406 -1.198", "O 0.502 0.028 1.141", "O 1.060 2.458 -1.755", "O -0.918 2.156 -0.167", "H 1.683 1.708 -1.639", "H 1.728 -2.192 -0.136", "H 0.357 -0.370 -1.530", "H 1.273 0.100 0.532", "H 0.734 0.505 1.955", "H 1.569 3.251 -1.521", "H -0.810 0.337 -2.287", "H -0.115 2.254 -0.807", "H -0.786 2.786 0.561"], "saddle 1": ["O 0.061 -1.761 1.707", "Mo 0.996 -2.240 0.348", "O 1.790 -3.695 0.713", "O -0.086 -2.528 -1.110", "O 2.226 -0.879 -0.023", "Mo 2.543 0.925 0.459", "O 3.822 1.586 -0.433", "O 3.085 0.828 2.060", "O 1.046 2.091 0.680", "Br 1.038 1.343 -2.386", "O -1.563 -0.522 -1.842", "O -2.839 0.602 0.273", "O -0.945 0.725 1.872", "H -0.737 -1.795 -1.395", "H 0.695 2.386 -0.190", "H -0.230 1.300 1.472", "H -2.081 -0.671 -2.651", "H -0.836 0.103 -2.097", "H -3.186 1.475 0.027", "H -2.450 0.218 -0.556", "H -1.771 0.713 1.190", "H -0.577 -0.204 1.880"], "intermediate 1": ["O 0.035 -2.894 0.762", "Mo 0.277 -2.272 -0.821", "O 1.073 -3.450 -1.759", "O -1.357 -1.889 -1.613", "O 1.265 -0.731 -0.687", "Mo 1.971 1.056 -0.773", "O 2.434 1.120 -2.403", "O 3.431 0.873 0.068", "O 0.899 1.204 1.280", "Br 1.899 3.632 -0.510", "O -2.248 0.122 -0.153", "O -0.217 1.452 -1.338", "O -0.935 -0.599 2.105", "H -3.134 0.508 -0.087", "H -1.886 -1.194 -1.111", "H 1.481 1.387 2.033", "H -1.952 -0.100 0.764", "H 0.262 0.504 1.583", "H -0.487 2.381 -1.415", "H -0.963 0.986 -0.870", "H -1.202 -0.584 3.037", "H -0.645 -1.514 1.908"], "saddle 2": ["O -1.383 2.201 1.746", "Mo -1.091 1.100 0.475", "O -1.248 -0.727 -0.991", "O -2.423 1.694 -0.782", "O 0.323 1.633 -0.310", "Mo 2.685 -0.253 -1.182", "O 2.180 0.618 -2.543", "O 1.292 -1.585 -1.210", "O 4.064 -1.122 -1.625", "Br 3.900 1.756 -0.124", "O -2.904 -0.182 1.287", "O -0.204 -0.343 1.475", "O 2.273 -0.571 0.943", "H -3.338 1.779 -0.467", "H -1.587 -0.473 -1.864", "H -3.151 -0.901 0.681", "H -0.341 -1.100 -1.141", "H -3.721 0.321 1.441", "H -0.734 -0.951 2.014", "H 1.392 -2.339 -0.602", "H 2.733 0.004 1.577", "H 1.281 -0.559 1.201"], "the products' complex": ["O -1.393 -0.586 -0.683", "Mo -1.657 1.432 -0.006", "O -1.820 1.918 -1.623", "O -1.222 3.020 0.921", "O -3.234 1.184 0.565", "Mo 1.627 -2.081 0.798", "O 1.654 -0.461 1.440", "O 2.326 -2.082 -0.778", "O -0.019 -2.582 0.682", "Br 2.882 -3.606 2.279", "O -0.918 0.341 1.869", "O 0.625 -0.513 -2.388", "O 0.627 1.404 -0.402", "H -0.443 3.522 0.625", "H 1.151 0.915 0.269", "H 0.031 0.067 1.889", "H 1.298 -1.152 -2.072", "H -1.079 0.844 2.684", "H 0.608 -0.574 -3.356", "H -0.734 -0.659 -1.436", "H 0.802 0.924 -1.243", "H -1.112 -1.275 -0.036"]}, "notes_on_the_results": {"doubts": ["For saddle 2: the surface is so flat that the vibrations don't confirm it as a saddle."]}, "run_times": ["search by a learned potential (OrbMol-v2) plus a model of solvation, 7 runs (11 to 22 atoms): 103 to 1,162 s each on 16 vCPUs (AMD EPYC, Intel Xeon).", "convergence of saddles, with the descents to their ends, by B3LYP-D4 in C-PCM water, in PySCF, 5 runs (22 atoms): 378 to 1,187 s each on 16 vCPUs (AMD EPYC).", "relaxation of the lowest candidates by B3LYP-D4 in C-PCM water, in PySCF, 9 runs (22 atoms): 109 to 1,383 s each on 16 vCPUs (AMD EPYC, Intel Xeon).", "vibrations by B3LYP-D4 in C-PCM water, in PySCF, 11 runs (22 atoms): 497 to 778 s each on 32 vCPUs (AMD EPYC, Intel Xeon).", "def2-TZVPD single points in PySCF, in four functionals in SMD water, and in ωB97M-V also in C-PCM and a vacuum, 14 runs (22 atoms): 746 to 1,296 s each on 8 vCPUs (AMD EPYC, Intel Xeon).", "relaxation of the lowest candidates by B3LYP-D4 in C-PCM water, in PySCF (11 atoms): 548 s on 8 vCPUs (Intel Xeon).", "vibrations by B3LYP-D4 in C-PCM water, in PySCF (11 atoms): 165 s on 16 vCPUs (AMD EPYC).", "relaxation of the lowest candidates by B3LYP-D4 in C-PCM water, in PySCF, 4 runs (2 to 11 atoms): 16 to 141 s each on 4 vCPUs (AMD EPYC).", "vibrations by B3LYP-D4 in C-PCM water, in PySCF, 4 runs (2 to 11 atoms): 7 to 268 s each on 4 vCPUs (AMD EPYC, Intel Xeon).", "search by a learned potential (OrbMol-v2) plus a model of solvation, 3 runs (2 to 7 atoms): 18 to 157 s each on 4 vCPUs (AMD EPYC).", "def2-TZVPD single points in PySCF, in four functionals in SMD water, and in ωB97M-V also in C-PCM and a vacuum, 5 runs (2 to 11 atoms): 16 to 608 s each on 4 vCPUs (AMD EPYC, Intel Xeon)."]}